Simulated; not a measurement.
{"formula": "LaB6", "space_group": "Pm-3m", "property": "Bader charges", "method": {"name": "r²SCAN, with Bader's analysis of the density", "program": "our DFT code", "known_error": "In our tests on over 100 crystals, our DFT code's and VASP's mean charges of an element differed by 0.01 e in the median, and by about 0.3 e at most, in perchlorates, where our DFT code's match a calculation with all the electrons."}, "notes": ["A Bader charge is not an oxidation state: in a salt it's usually smaller, and in an alloy it also counts how the atoms share the space.", "Our own script averages the atoms' charges, and gives any maximum of the density on a bond between two like atoms of a non-metal or metalloid to those atoms.", "Electrons between the atoms, as in an electride, count as an atom's unless the density has a maximum there."], "values": {"mean_charges_e": {"La": 1.76, "B": -0.29}, "mean_basin_volumes_Å3": {"La": 19.7, "B": 8.7}}, "structure": {"cell": {"a": 4.153}, "sites": [["La", "1a", 0, 0, 0], ["B", "6f", 0.2, 0.5, 0.5]], "relaxed_in": "r²SCAN", "starting_structure": "a measured one from the Crystallography Open Database"}, "ground_state": {"method": "r²SCAN", "program": "our DFT code", "energy_above_hull_meV_per_atom": 0, "magnetic_order": "none"}, "run_times": {"this_property": ["Our DFT code, r²SCAN single point with Bader charges (7 atoms, 1,372 k-points): 8 s on 4 vCPUs (Intel Xeon)."]}}